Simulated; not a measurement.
{"formula": "C8H12N2O5", "space_group": "P-1", "property": "relaxed structure and formation energy", "method": {"name": "r²SCAN+rVV10", "program": "dft", "known_error": "On molecular and organic crystals with hydrogen in our tests, none with a Hubbard U, it put 14 formation energies 0.1 eV per atom below their measured enthalpies, and made volumes 5% too small, on average. Its competing phases and elements may have used any of our builds. Put on one zero, their energies agreed within 0.13 meV per atom in nine of ten, but about one magnetic run in fifty ended in another state."}, "notes": ["The hull is built from a list of measured and predicted phases of these elements, in the same method. Most of those were relaxed by a learned potential and then loosely by DFT, which in a few left the potential's cell as it was.", "The formation energy leaves out zero-point energy, which matters with so much hydrogen, and in our tests those of compounds rich in N–H bonds lay 0.06 to 0.19 eV per atom below their measured enthalpies.", "The cohesive energy is relative to free atoms, and not to free molecules.", "An organic compound can lie far above the hull and still keep, since its bonds change only over high barriers.", "The groups are judged by their atoms' distances, and leave out bonds to metals.", "A label such as C1 counts that element's sites, in the structure's order.", "The formation energy is relative to graphite, H₂ molecules, O₂ molecules and N₂ molecules.", "Our list of phases has no other structure of this formula, so none was compared.", "In a crystal of molecules, the gap in r²SCAN+rVV10 was typically 35 to 45% narrower than by G₀W₀ in our tests."], "structure": {"cell": {"a": 7.39, "b": 8.146, "c": 8.993, "alpha": 73.06, "beta": 67.17, "gamma": 71.1}, "sites": [["C", "2i", 0.0237, 0.3992, 0.2223], ["C", "2i", 0.1132, 0.7117, 0.7685], ["C", "2i", 0.1897, 0.1076, 0.0569], ["C", "2i", 0.2225, 0.1687, 0.6489], ["C", "2i", 0.2315, 0.1691, 0.3843], ["C", "2i", 0.234, 0.2831, 0.2163], ["C", "2i", 0.3075, 0.5953, 0.7975], ["C", "2i", 0.4064, 0.6338, 0.2935], ["H", "2i", 0.0413, 0.537, 0.6714], ["H", "2i", 0.0385, 0.5028, 0.1122], ["H", "2i", 0.0739, 0.1413, 0.7168], ["H", "2i", 0.0991, 0.8736, 0.9227], ["H", "2i", 0.1558, 0.7926, 0.6445], ["H", "2i", 0.2518, 0.2549, 0.7043], ["H", "2i", 0.2851, 0.5698, 0.3765], ["H", "2i", 0.3384, 0.0454, 0.6441], ["H", "2i", 0.336, 0.3688, 0.1829], ["H", "2i", 0.3924, 0.7535, 0.3315], ["H", "2i", 0.4063, 0.6619, 0.1676], ["H", "2i", 0.4594, 0.1108, 0.0655], ["O", "2i", 0.2291, 0.2637, 0.4845], ["O", "2i", 0.2319, 0.0139, 0.4233], ["O", "2i", 0.2639, 0.9914, 0.9704], ["O", "2i", 0.3659, 0.6046, 0.9023], ["O", "2i", 0.4034, 0.4839, 0.6928], ["N", "2i", 0.0124, 0.8232, 0.8908], ["N", "2i", 0.3094, 0.175, 0.0935]], "relaxed_in": "r²SCAN+rVV10", "before_relaxation": {"source": "a measured one from the Crystallography Open Database", "space_group": "P-1", "cell": {"a": 7.438, "b": 8.303, "c": 9.252, "alpha": 73.27, "beta": 67.99, "gamma": 71.22}, "sites": [["C", "2i", 0.0326, 0.3893, 0.2211], ["C", "2i", 0.1065, 0.7163, 0.7717], ["C", "2i", 0.1896, 0.105, 0.0588], ["C", "2i", 0.21, 0.1703, 0.6454], ["C", "2i", 0.2325, 0.1609, 0.3862], ["C", "2i", 0.2385, 0.2699, 0.2205], ["C", "2i", 0.3005, 0.5975, 0.7978], ["C", "2i", 0.4204, 0.6277, 0.2947], ["H", "2i", 0.0327, 0.545, 0.6778], ["H", "2i", 0.0499, 0.4903, 0.1143], ["H", "2i", 0.0678, 0.1416, 0.7084], ["H", "2i", 0.0958, 0.8617, 0.9348], ["H", "2i", 0.149, 0.7916, 0.6504], ["H", "2i", 0.2244, 0.2607, 0.6997], ["H", "2i", 0.3066, 0.5591, 0.3604], ["H", "2i", 0.3281, 0.056, 0.6459], ["H", "2i", 0.347, 0.3487, 0.1855], ["H", "2i", 0.403, 0.7259, 0.3554], ["H", "2i", 0.425, 0.674, 0.1736], ["H", "2i", 0.4586, 0.1, 0.0722], ["O", "2i", 0.2182, 0.2592, 0.4837], ["O", "2i", 0.24, 0.0076, 0.4245], ["O", "2i", 0.2612, 0.9955, 0.9702], ["O", "2i", 0.3633, 0.6008, 0.8998], ["O", "2i", 0.3902, 0.4908, 0.6938], ["N", "2i", 0.0103, 0.8225, 0.8933], ["N", "2i", 0.3099, 0.1606, 0.1039]]}}, "values": {"formation_energy_eV_per_atom": -0.469, "energy_above_hull_meV_per_atom": 188, "cohesive_energy_eV_per_atom": 4.67, "band_gap_eV": 4.75, "gap_is_direct": false, "least_direct_gap_eV": 4.78, "density_g_per_cm3": 1.55, "volume_Å3_per_atom": 8.58, "magnetic_order": "none", "covalent_groups_of_non_metals_per_formula_unit": {"C8H12N2O5": 1}, "dimensions_of_bonding": 0, "is_polar": false, "nearest_neighbours_Å": {"H–N": 1.02, "C–H": 1.08, "C–O": 1.21}, "neighbours": {"C1": "2 H at 1.09 Å (108° apart) and 2 C at 1.52 and 1.53 Å (C–C–C 110°)", "C2 and C6": "1 H at 1.09 to 1.10 Å, 1 N at 1.44 to 1.45 Å and 2 C at 1.51 to 1.53 Å", "C3": "1 O at 1.25 Å and 2 N at 1.35 and 1.36 Å", "C4 and C8": "3 H at 1.08 to 1.09 Å and 1 O at 1.45 Å", "C5 and C7": "2 O at 1.21 to 1.34 Å (124 to 125° apart) and 1 C at 1.51 to 1.52 Å", "H1, H2, H3, H5, H6, H7, H8, H9, H10 and H11": "1 C at 1.08 to 1.10 Å", "H4 and H12": "1 N at 1.02 to 1.03 Å, facing 1 O at 1.88 to 2.00 Å (N–H···O 173 to 175°)", "O1 and O5": "2 C at 1.33 to 1.45 Å (115 to 117° apart)", "O2, O3 and O4": "1 C at 1.21 to 1.25 Å", "N1 and N2": "1 H at 1.02 to 1.03 Å and 2 C at 1.35 to 1.45 Å (C–N–C 123 to 124°)"}, "lowest_mixture_of_other_formulas": [{"formula": "(NH4)2CO3·H2O", "space_group": "Pnma", "share_of_atoms": 0.63, "formation_energy_eV_per_atom": -0.855, "structure_is_from": "OQMD"}, {"formula": "C", "share_of_atoms": 0.259}, {"formula": "H2O", "space_group": "R-3", "share_of_atoms": 0.111, "formation_energy_eV_per_atom": -1.067, "structure_is_from": "the Materials Project"}], "energy_above_that_mixture_meV_per_atom": 188}, "measured": ["Measured at 100 K: a = 7.438 Å, b = 8.303 Å, c = 9.252 Å, α = 73.27°, β = 67.99° and γ = 71.22° (Hibbs et al., Organic & biomolecular chemistry, 2005; COD 7150033). The relaxed volume is 5.9% smaller. In the measured cell, the relaxed fractional coordinates put every atom but H within 0.13 Å of its measured place, and every H within 0.29 Å. A measured place of H is often rough, above all where it was found with X-rays, which hardly see H and put it too near the atom that it is bonded to."], "notes_on_the_results": {"notes": ["DFT reaches this structure both by itself and after a learned potential has taken the relaxation's first steps. No distortion of lower symmetry was looked for, except any that an order of spins or orbitals brings, so the crystal may be unstable against one.", "Its volume ends 6% smaller than in the measured structure from which it began. The calculation leaves out thermal and zero-point expansion.", "The strongest bonds, judged by their lengths, form separate C₈H₁₂O₅N₂ groups, and the shortest contact between those is H–O at 1.88 Å. Between atoms other than H it is O–N at 2.90 Å.", "No moments survive from a start with parallel spins.", "The band gap is indirect, from the zone-boundary point k = (0, 0.5, 0) to Γ. The least direct gap lies at a point near k = (0.04, 0.32, 0.13). Here k is in the reciprocal axes of the conventional cell."]}, "run_times": {"relaxation_and_ground_state": ["The learned potential PET-MAD, first guess at the structure, which DFT may not use (54 atoms): 33 s on 4 vCPUs (AMD EPYC).", "r²SCAN+rVV10 single point, 2 runs (54 atoms, 3×3×3 k-mesh, spin-polarised): 12 to 14 s each on 16 vCPUs (AMD EPYC).", "r²SCAN+rVV10 relaxation, 4 runs (54 atoms): from 18 s (18 k-points, 8 steps) to 51 s (3×3×3 k-mesh, 16 steps) on 16 vCPUs (AMD EPYC), summing to 1.9 min.", "r²SCAN+rVV10 single point with band energies, 3 runs (54 atoms, 3×3×3 k-mesh): from 10 s (bands at 29 k-points) to 18 s (bands at 90 k-points) on 16 vCPUs (AMD EPYC), summing to 38 s.", "Together these used 49 vCPU-minutes."]}}